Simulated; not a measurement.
{"formula": "Cs5PtSb2", "space_group": "R-3m", "property": "relaxed structure and formation energy", "method": {"name": "r²SCAN+rVV10", "program": "dft"}, "notes": ["A learned potential took the relaxation's first steps, and DFT finished it. No distortion of lower symmetry was looked for, except any that an order of spins or orbitals brings, so the crystal may be unstable against one.", "The values with spin–orbit coupling rest on a further run, with no atom moved and the spins started along c. All the others leave it out.", "The hull is built from a list of measured and predicted phases of these elements, in the same method. Most of those were relaxed by a learned potential and then loosely by DFT, which in a few left the potential's cell as it was.", "In our tests the cohesive energies of 22 transition metals missed by 0.4 eV per atom on average, and a compound carries its elements' errors in proportion.", "The states at the Fermi level are averaged over about 0.1 eV.", "A label such as Cs1 counts that element's sites, in the structure's order.", "The formation energy is relative to bcc Cs, fcc Pt and rhombohedral Sb.", "Our list of phases has no other structure of this formula, so none was compared.", "r²SCAN+rVV10 can give a metal moments that are too large, or that the real one lacks, and can choose the wrong order."], "caution": "Some of these results are doubtful; see the notes after them.", "values": {"formation_energy_eV_per_atom": -0.534, "energy_above_hull_meV_per_atom": 15, "cohesive_energy_eV_per_atom": 2.48, "band_gap_eV": 0.0, "states_at_fermi_level_per_eV_per_atom": 0.56, "unenhanced_sommerfeld_coefficient_mJ_per_K2_per_mol_of_atoms": 1.32, "density_g_per_cm3": 5.36, "volume_Å3_per_atom": 42.71, "magnetic_order": "ferromagnetic", "kind_of_order_is_decided_in_this_method": false, "net_moment_μB_per_formula_unit": 0.98, "formation_energy_with_spin_orbit_eV_per_atom": -0.532, "band_gap_with_spin_orbit_eV": 0.0, "states_at_fermi_level_with_spin_orbit_per_eV_per_atom": 0.27, "dimensions_of_bonding": 3, "is_polar": false, "nearest_neighbours_Å": {"Pt–Sb": 2.58, "Cs–Pt": 3.73, "Cs–Sb": 3.74, "Cs–Cs": 3.92}, "neighbours": {"Cs1": "8 Cs (6 at 3.97 and 2 at 4.21 Å) and 6 Sb at 4.34 Å", "Cs2": "3 Pt at 3.73 Å, 8 Cs at 3.92 to 4.52 Å and 3 Sb at 4.11 Å [3 more Sb at 4.92 Å]", "Cs3": "4 Sb (3 at 3.74 and 1 at 3.88 Å) and 7 Cs (3 at 3.97, 1 at 4.06 and 3 at 4.52 Å)", "Pt": "2 Sb at 2.58 Å (180° apart) and 6 Cs at 3.73 Å", "Sb": "1 Pt at 2.58 Å and 10 Cs at 3.74 to 4.34 Å [3 more Cs at 4.92 Å]"}, "lowest_mixture_of_other_formulas": [{"formula": "Cs3Sb", "space_group": "Pmmn", "share_of_atoms": 0.706, "formation_energy_eV_per_atom": -0.578, "structure_is_from": "our own calculations"}, {"formula": "CsPtSb", "space_group": "P2_1/c", "share_of_atoms": 0.221, "formation_energy_eV_per_atom": -0.568, "structure_is_from": "OQMD"}, {"formula": "Cs3Pt7", "space_group": "P6/m", "share_of_atoms": 0.073, "formation_energy_eV_per_atom": -0.216, "structure_is_from": "our own calculations"}], "energy_above_that_mixture_meV_per_atom": 15}, "structure": {"cell": {"a": 6.338, "c": 29.467}, "sites": [["Cs", "3a", 0, 0, 0], ["Cs", "6c", 0, 0, 0.1429], ["Cs", "6c", 0, 0, 0.2807], ["Pt", "3b", 0, 0, 0.5], ["Sb", "6c", 0, 0, 0.4124]], "relaxed_in": "r²SCAN+rVV10", "before_relaxation": {"source": "a calculated one from the Open Quantum Materials Database", "space_group": "R-3m", "cell": {"a": 6.446, "c": 29.953}, "sites": [["Cs", "3a", 0, 0, 0], ["Cs", "6c", 0, 0, 0.1395], ["Cs", "6c", 0, 0, 0.2802], ["Pt", "3b", 0, 0, 0.5], ["Sb", "6c", 0, 0, 0.4127]]}}, "notes_on_the_results": {"notes": ["The relaxed crystal is itself among the listed phases, one from OQMD.", "The magnetic order is undecided, since the lowest states are too close to rank with confidence.", "Spin–orbit coupling's change in the states at the Fermi level is so large that it may come from a sharp peak in the density of states, and is then unreliable."], "on_the_method": {"known_error": "On compounds with a large volume per atom in our tests, it missed measured formation enthalpies by 0.06 eV per atom and volumes by 1.7% on average. Its competing phases and elements may have used any of our builds. Put on one zero, their energies agreed within 0.13 meV per atom in nine of ten, but about one magnetic run in fifty ended in another state."}}, "run_times": {"relaxation_and_ground_state": ["The learned potential PET-MAD, first guess at the structure, which DFT may not use (8 atoms): 12 s on 4 vCPUs (AMD EPYC).", "r²SCAN+rVV10 single point, 4 runs (8 atoms): from 7 s (108 k-points, light settings) to 20 s (108 k-points, spin-polarised, light settings) on 4 vCPUs (Intel Xeon), summing to 51 s.", "r²SCAN+rVV10 single point, 5 runs (spin-polarised, light settings): from 9 s (16 atoms, 64 k-points) to 64 s (32 atoms, 64 k-points) on 16 vCPUs (Intel Xeon), summing to 2.5 min.", "r²SCAN+rVV10 relaxation, 3 runs (spin-polarised): from 16 s (8 atoms, 108 k-points, 6 steps) to 20 s (16 atoms, 128 k-points, 2 steps) on 16 vCPUs (Intel Xeon), summing to 53 s.", "r²SCAN+rVV10 single point with band energies, 4 runs (8 atoms, 256 k-points, spin-polarised): from 12 s (bands at 9 k-points) to 28 s (bands at 88 k-points) on 16 vCPUs (Intel Xeon), summing to 74 s.", "r²SCAN+rVV10 single point with density of states (8 atoms, 64 k-points, 512-point k-mesh for the density of states, spin-polarised): 20 s on 16 vCPUs (Intel Xeon).", "r²SCAN+rVV10+SOC single point with density of states (8 atoms, 64 k-points, 512-point k-mesh for the density of states): 34 s on 16 vCPUs (Intel Xeon).", "Together these used 93 vCPU-minutes."]}}